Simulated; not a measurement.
{"formula": "CaCrO3", "space_group": "Pnma", "property": "orbital make-up of the electronic states", "method": {"name": "r²SCAN+U (U = 1 eV on Cr), with Löwdin's projections of the states", "program": "our DFT code", "known_error": "In our tests on eleven compounds of Cr to Ni, VASP's U, which acts on other orbitals than our DFT code's, gave the d states 1 to 9 points more of the valence edge, in one made the lowest empty state another band's, and moved the d states' centre up by up to 0.4 eV and the anion's p down by up to 0.6 in the five where those were compared, while another choice of orbitals often changes a share by 10 to 60% of itself."}, "notes": ["Our DFT code projects the states on free atoms' orbitals, made orthogonal by Löwdin's method, and our own script averages over energy, so counts and shares are approximate.", "A shell's centre is the mean energy of the middle 80% of its filled states, over all its element's atoms, and its marks are the means around their 10% and 90% points. Its count includes its share of the bonds, so a formally empty shell has one too.", "What a shell has below the lowest energy that is counted, as in the 2s bands of N, O and F, is left out, so its count can be short.", "Energies are from the valence-band top, and states are counted down to −12 eV. A shell may have gaps between its marks, so its centre is a mean and needn't be a level. Weight in a distant band can pull a mark far out, and the centre too.", "The U lowers the filled states of the shell that it acts on and raises the empty ones, so these figures depend on its size.", "The shares of the highest filled and the lowest empty state are means over any states that are degenerate with them. Those within 0.3 eV can differ, since a flatter band nearby can outweigh that state.", "The rest of the states lies in shells that aren't named, such as most elements' outer s, or in no orbital, as between the atoms. Most metals' empty p shells aren't projected on, so their neighbours' counts and shares take in part of that weight.", "The empty d shell of Ca is projected on for the shares, and not for the counts.", "The d shell of Ca is wide enough to take in part of the neighbours' states, so its weight in the filled states can be too high.", "The remaining notes are on the crystal's structure and ground state.", "r²SCAN+U can choose the wrong magnetic order, or give one to a crystal that really has none."], "caution": "The crystal's structure or ground state is in some doubt; see the notes after the results.", "values": {"filled_shells": {"Cr 3d": {"electrons_per_atom": 4.0, "centre_eV": -3.37, "lower_mark_eV": -5.4, "upper_mark_eV": -0.4}, "O 2p": {"electrons_per_atom": 5.0, "centre_eV": -3.04, "lower_mark_eV": -5.3, "upper_mark_eV": -1.0}}, "shares_within_0.3_eV_of_the_valence_band_top_percent": {"O 2p": 51, "Cr 3d": 43, "Ca 3d": 2, "the rest": 3}, "shares_within_0.3_eV_of_the_conduction_band_bottom_percent": {"Cr 3d": 63, "O 2p": 32, "Ca 3d": 2, "the rest": 3}, "shares_of_the_highest_filled_state_percent": {"O 2p": 49, "Cr 3d": 46, "Ca 3d": 2, "the rest": 3}, "shares_of_the_lowest_empty_state_percent": {"Cr 3d": 64, "O 2p": 31, "Ca 3d": 2, "the rest": 2}}, "structure": {"cell": {"a": 5.377, "b": 7.401, "c": 5.272}, "sites": [["Ca", "4c", 0.0399, 0.25, 0.4931], ["Cr", "4a", 0, 0, 0], ["O", "4c", 0.4861, 0.25, 0.5682], ["O", "8d", 0.2065, 0.536, 0.7177]], "relaxed_in": "r²SCAN+U (U = 1 eV on Cr)", "starting_structure": "a calculated one from the Materials Project"}, "ground_state": {"method": "r²SCAN+U", "program": "our DFT code", "energy_above_hull_meV_per_atom": 46, "magnetic_order": "antiferromagnetic"}, "notes_on_the_results": {"notes": ["The remaining notes are on the crystal's structure and ground state.", "The electrons with a U may settle in several states, and this is the lowest that a search found in this cell.", "In our tests on oxides of tetravalent or pentavalent Cr, so narrow a gap in r²SCAN with a U was typically a quarter of HSE06's. So it may be several times too narrow, though the only one that we could set against measurement was too wide."]}, "run_times": {"this_property": ["Our DFT code, r²SCAN+U single point with density of states, 2 runs (20 atoms, 144 k-points, 968-point k-mesh for the density of states, spin-polarised): 79 to 82 s each on 16 vCPUs (AMD EPYC).", "Of these, the runs added for the analysis of the shells used 22 vCPU-minutes.", "Of these, the runs added for the analysis of the band edges used 21 vCPU-minutes."]}}